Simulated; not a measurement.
{"formula": "MgRuF6", "space_group": "P-31c", "property": "dielectric response", "method": {"name": "r²SCAN finite displacements for the vibrations and the Born charges, by forces and Berry phases, and HSE06 perturbation theory for the electronic permittivity, at 0 K, in its magnetic order and averaged over that order's domains", "program": "dft", "known_error": "In our tests of this method on magnetic insulators in which HSE06 gave a value, most of them with a U, the electronic permittivity was typically 5% from the measured one (12 crystals, whose mean errors reached 10%), and the static one typically 7% (15, many measured at room temperature, whose mean errors reached 21%), but no tested crystal had a moment on a 4d or 5d metal."}, "notes": ["Perturbation theory here doesn't take r²SCAN with spin, so the electronic permittivity is HSE06's, on the same structure.", "The indices and the reflectance, at normal incidence, hold well below the gap and above the vibrations, and the polarisability is by Clausius and Mossotti's relation. A single permittivity is a mean over directions, and the single index and the reflectance follow from the mean electronic permittivity. The principal indices are listed lowest first, and the birefringence is their spread.", "Tensors have x along a and y in the plane of a and b, and a Born tensor is that of the atom at its site's listed position, with a row for each direction of the field.", "The listed frequencies are harmonic, at Γ and transverse, with each degenerate set given once. Stability away from Γ wasn't calculated.", "The remaining notes are on the crystal's structure and ground state.", "r²SCAN can choose the wrong magnetic order, or give one to a crystal that really has none."], "caution": "Some of these results are doubtful; see the notes after them.", "structure": {"cell": {"a": 4.913, "c": 9.283}, "sites": [["Mg", "2c", "1/3", "2/3", 0.25], ["Ru", "2b", 0, 0, 0], ["F", "12i", 0.0231, 0.327, 0.1226]], "relaxed_in": "r²SCAN", "starting_structure": "a calculated one from the Alexandria database"}, "values": {"static_permittivity": 5.19, "electronic_permittivity": 2.43, "ionic_permittivity": 2.76, "refractive_index": 1.56, "principal_refractive_indices": [1.553, 1.553, 1.569], "birefringence": 0.015, "reflectance_below_the_gap": 0.048, "electronic_polarisability_Å3_per_formula_unit": 7.47, "static_permittivity_tensor": [[5.03, 0, 0], [0, 5.03, 0], [0, 0, 5.5]], "electronic_permittivity_tensor": [[2.41, 0, 0], [0, 2.41, 0], [0, 0, 2.46]], "born_charges_e": [{"site": "Mg", "mean": 2.49, "tensor": [[2.36, 0, 0], [0, 2.36, 0], [0, 0, 2.76]]}, {"site": "Ru", "mean": 3.81, "tensor": [[3.82, 0.1, 0], [-0.1, 3.82, 0], [0, 0, 3.8]]}, {"site": "F", "mean": -1.05, "tensor": [[-0.61, 0.34, 0.24], [0.22, -1.45, -0.69], [0.15, -0.67, -1.09]]}], "infrared_active_frequencies_cm-1": [102, 200, 233, 240, 254, 263, 315, 385, 396, 545, 558, 576], "permittivity_that_each_adds": [0.1, 0.11, 0.21, 0.05, 0.42, 0.25, 0.07, 0.34, 0.24, 0.44, 0.24, 0.3], "other_optical_frequencies_cm-1": [108, 147, 149, 167, 229, 233, 236, 259, 286, 286, 319, 356, 409, 427, 445, 634, 649, 678], "highest_polar_longitudinal_frequency_cm-1": 698}, "ground_state": {"method": "r²SCAN", "program": "dft", "energy_above_hull_meV_per_atom": 9, "magnetic_order": "antiferromagnetic"}, "notes_on_the_results": {"notes": ["Of the 2.76 that the ions add to the mean permittivity, 0.44 comes from the vibration at 545 cm⁻¹ (kinetic energy 73% F and 27% Ru), 0.42 from that at 254 cm⁻¹ (73% F, 14% Ru and 13% Mg) and 0.34 from that at 385 cm⁻¹ (48% Mg, 41% F and 11% Ru). The lowest vibration that adds 0.1 or more is at 200 cm⁻¹ (91% F), and adds 0.11. The polar vibrations' mean frequency, weighted by what each adds and taken over inverse squares, is 324 cm⁻¹. That leaves out those under 200 cm⁻¹, which together add only 0.10.", "The lowest optical vibration's kinetic energy is 53% F and 47% Ru, and the highest one's 74% F and 26% Ru.", "Where the gap without exact exchange is narrow or closed, as it is here, HSE06's electronic permittivity can be far off.", "Whether it has a gap depends on its magnetic state, since it is a metal in at least one other that was tried.", "The structure's symmetry forbids piezoelectricity.", "For comparison, the crystal was relaxed again and calculated wholly in PBEsol, with a U of 3.5 eV on Ru. Its volume there is 1.9% larger. Its gap on the k-mesh is then 1.70 eV. That gives a mean electronic permittivity of 2.62 and a static one of 5.45, with the lowest vibration at 97 cm⁻¹. That relaxation, and any run in PBEsol with phonons or Berry phases, count in this record's times, but not in its values.", "The remaining notes are on the crystal's structure and ground state.", "The crystal lies 9 meV per atom above another structure of this formula, one built by analogy in space group R-3.", "A distortion to a lower symmetry strains the crystal by up to 0.4% and shifts atoms by up to 0.02 Å, which is averaged out in the structure that is given.", "Without a U, the gap in r²SCAN of a compound with moments on an open d shell can be several times too narrow.", "The ground state leaves out spin–orbit coupling, which is strong on Ru, and can change or remove the moments, and with them the order and any gap."]}, "run_times": {"this_property": ["r²SCAN finite-difference Γ-point phonons with their ground state (16 atoms, 240 k-points, spin-polarised): 23 min on 16 vCPUs (Intel Xeon).", "r²SCAN single point with Berry-phase polarisation, 25 runs (16 atoms, 256 k-points, spin-polarised): 23 s to 1.9 min each on 16 vCPUs, summing to 27 min.", "HSE06 single point (16 atoms, 48 k-points, spin-polarised): 33 s on 16 vCPUs (AMD EPYC).", "HSE06 DFPT permittivity and Born charges with their ground state (16 atoms, 48 k-points, further k-points of its own for the field's response, spin-polarised): 8.9 min on 32 vCPUs (Intel Xeon).", "PBEsol+U single point, 4 runs (spin-polarised): from 6 s (32 atoms, 24 k-points) to 39 s (16 atoms, 240 k-points) on 16 vCPUs, summing to 83 s.", "PBEsol+U search for the lowest filling of the orbitals (32 atoms, 12 k-points, spin-polarised, light settings): 4.4 min on 4 vCPUs (Intel Xeon).", "PBEsol+U relaxation (32 atoms, 24 k-points, spin-polarised, 8 steps): 48 s on 16 vCPUs (Intel Xeon).", "PBEsol+U single point with band energies, 2 runs (16 atoms, 240 k-points, spin-polarised): 9 s (bands at 14 k-points) and 37 s (bands at 182 k-points) on 16 vCPUs.", "PBEsol+U DFPT Γ-point phonons, permittivity and Born charges with their ground state (16 atoms, 75 k-points, 144-point k-mesh for the field's response in a reduced basis, spin-polarised): 36 min on 16 vCPUs (Intel Xeon).", "Together these used 29 vCPU-hours."]}}